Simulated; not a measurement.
{"material": "Pbcn Mo₂C(010) on P6₂22 NbGe₂(10-10)", "family": "joints between two conductors", "design": {"substrate": "NbGe2", "film": "Mo2C", "fit": 1}, "method": "One abrupt interface between two stoichiometric slabs in vacuum, at 0 K, with the film strained to the substrate. Indices are on the axes of each space group's standard setting. Each crystal was relaxed beforehand in r²SCAN+rVV10 in VASP. The learned potential PET-MAD ranked its faces and endings, and with D3 chose the arrangement, and but for magnetic metals and some other magnets set the film's thinning and inner displacements and each slab's far face, which DFT holds as they are. r²SCAN+rVV10 in our DFT code (PAW, 480 eV, dipole correction) relaxed up to 6 Å on each side of the interface, and the same atoms of each slab alone, for up to three pairs of endings. The values are those of the pair with the highest work of separation less the cost of its two cuts, which is the potential's less what the bare slabs gain in DFT.", "check_against_measurements": {"summary": "The works were compared with published values for 30 pairs. The 6 pairs of solid elements, whose values rest on estimated surface energies, were 0.27 J/m² off (root mean square), but the 24 of a metal on a carbide, nitride or boride, mostly measured as liquid drops and then raised by 28% (the median by which the solid metals' calculated surface energies exceed their liquids' measured surface tensions), were 1.3 J/m² too high on average, and their differences hardly beat predicting none (1.15 against 1.26 J/m²). The work functions of 41 faces, nearly all of elements, were 0.31 eV off, and 0.11 eV too low on average. Works between other compounds, and the distance, are unchecked. About a fifth of the library was added after this comparison: most of its magnets, ordered alloys and semimetals, every crystal of over 24 atoms, and those with Pr, Nd or a noble gas.", "properties": {"work of separation": {"bar": "missed, with an error in a change of 1.18 J/m², against a bar of 0.45 and 1.44 for predicting no change", "least_change_taken_as_resolved": "1.45 J/m²"}, "contact potential": {"bar": "missed, with an error in a change of 0.41 eV, against a bar of 0.30 and 0.82 for predicting no change", "least_change_taken_as_resolved": "0.45 eV"}}}, "warnings": ["Nothing tests how far the two crystals would react in time, or whether this interface could be grown. Other faces, endings or oxygen contents can give very different values."], "substrate": {"formula": "NbGe2", "space_group": "P6_222", "lattice_lengths_A": [4.957, 4.957, 6.768], "face": "(10-10)", "cells_in_the_ending": 1, "outer_planes_before_relaxing": "Nb, Ge₂ at 0.7 Å, Ge at 1.4 Å, Nb₂ at 2.1 Å", "on_the_relaxed_bare_face": "each element's outermost atom lies at a depth of 0.0 Å for Nb and 0.2 Å for Ge", "bare_work_function_eV": 3.83}, "film": {"formula": "Mo2C", "space_group": "Pbcn", "lattice_lengths_A": [4.721, 6.046, 5.207], "face": "(010)", "cells_in_the_ending": 1, "outer_planes_before_relaxing": "Mo₂C, Mo₂C at 1.5 Å", "on_the_relaxed_bare_face": "each element's outermost atom lies at a depth of 0.0 Å for C and 0.3 Å for Mo", "note": "The lattice lengths are the unstrained crystal's, and the bare levels the strained film's.", "bare_work_function_eV": 4.48}, "fit": "3 cells of Mo₂C(010) on 2 of NbGe₂(10-10), with [001] along [1-210], in 67.1 Å² and 126 atoms; the film is strained by −4.4% and −4.8% in the plane and +5.1% along its normal", "values": {"work_of_separation_J_per_m2": 3.97, "shortest_distance_across_A": 2.02, "contact_potential_eV": 0.65}, "standard_errors": {"work_of_separation_J_per_m2": 0.06, "contact_potential_eV": 0.07}, "definitions": {"work_of_separation_J_per_m2": "The energy to part the interface into two relaxed slabs, with the film still strained.", "shortest_distance_across_A": "The shortest distance between an atom of the substrate and one of the film.", "contact_potential_eV": "The film's work function less the substrate's, on the bare faces that join.", "standard_errors": "Rough allowances for tied endings, a field in a slab, charge in r²SCAN's bands or a semimetal's gap on the k-mesh. They aren't statistical, and leave out the method's own error."}, "search": ["the learned potential PET-MAD, with D3's dispersion, relaxed 64 placings of 4 pairs of endings, and has a work of separation of 4.00 J/m² for this one", "NbGe₂ ends, before relaxing and in one cell of its face, in Nb, Ge₂ at 0.7 Å, Ge at 1.4 Å, Nb₂ at 2.1 Å", "Mo₂C ends, before relaxing and in one cell of its face, in Mo₂C, Mo₂C at 1.5 Å"], "other_endings": ["in the same DFT with Mo₂C ending in another arrangement of the same planes, which ranks 0.23 J/m² behind: contact potential +0.51 eV and work of separation 3.85 J/m², with a bare work function of 4.34 eV for Mo₂C and C–Ge nearest across (its joined cell's furthest atom, of Nb, moved 0.90 Å)", "in the same DFT with NbGe₂ ending in Ge₂, Ge at 0.7 Å, Nb₂ at 1.4 Å, Ge at 2.2 Å, which ranks 0.59 J/m² behind: contact potential −0.10 eV and work of separation 3.37 J/m², with a bare work function of 4.58 eV for NbGe₂ and C–Ge nearest across (its joined cell's furthest atom, of Ge, moved 0.41 Å)", "another pair of endings ties with the first, in this ranking or in the potential's alone, so its values could have come first"], "bonding": "shortest distance across 2.02 Å (C–Ge, the film's atom first); contacts within 1.17 times their covalent radii and 0.7 Å of both atoms' shortest: C–Ge 1.5 per nm² at 2.02 Å, C–Nb 3.0 per nm² at 2.08–2.19 Å, Mo–Ge 14.9 per nm² at 2.56–2.85 Å, Mo–Nb 4.5 per nm² at 2.60–2.88 Å", "structure": {"cell_A": [[4.957, 0.0, 0.0], [0.0, 13.537, 0.0], [0.0, 0.0, 38.4]], "symbols": "Ge Ge Ge Nb Nb Ge Ge Ge Nb Ge Ge Ge Nb Nb Ge Ge Ge Nb Ge Ge Ge Nb Nb Ge Ge Ge Nb Ge Ge Ge Nb Nb Ge Ge Ge Nb Ge Ge Ge Nb Nb Ge Ge Ge Nb Ge Ge Ge Nb Nb Ge Ge Ge Nb Mo Mo C C Mo Mo Mo Mo C C Mo Mo Mo Mo C C Mo Mo Mo Mo C C Mo Mo Mo Mo C C Mo Mo Mo Mo C C Mo Mo Mo Mo C C Mo Mo Mo Mo C C Mo Mo Mo Mo C C Mo Mo Mo Mo C C Mo Mo Mo Mo C C Mo Mo Mo Mo C C Mo Mo", "substrate_atoms": 54, "positions_from_the_learned_potential_A": [[1.03, 0.1, 6.88], [3.94, 4.42, 6.88], [2.49, 2.26, 7.52], [3.68, 0.01, 8.29], [1.28, 4.5, 8.28], [0.0, 2.26, 8.76], [3.74, 4.49, 9.66], [1.22, 0.02, 9.66], [2.48, 2.26, 10.44], [3.75, 13.54, 11.08], [1.21, 4.51, 11.08], [4.96, 2.26, 11.75], [1.24, 0.0, 12.53], [3.72, 4.51, 12.53], [2.48, 2.26, 13.28], [1.26, 4.51, 13.98], [3.69, 0.01, 13.94], [4.95, 2.27, 14.65], [1.25, 0.01, 15.32], [3.72, 4.49, 15.44], [2.46, 2.28, 16.09], [3.68, 0.03, 16.68], [1.26, 4.53, 16.94], [0.18, 2.41, 18.03], [3.53, 4.46, 18.38], [1.06, 13.49, 18.06], [2.82, 1.66, 18.9], [1.03, 6.87, 6.88], [3.94, 11.19, 6.88], [2.49, 9.03, 7.52], [3.68, 6.78, 8.29], [1.28, 11.27, 8.28], [0.0, 9.02, 8.76], [3.74, 11.26, 9.66], [1.22, 6.79, 9.66], [2.48, 9.02, 10.44], [3.75, 6.77, 11.08], [1.21, 11.28, 11.08], [4.96, 9.02, 11.75], [1.24, 6.77, 12.53], [3.72, 11.28, 12.53], [2.48, 9.02, 13.28], [1.27, 11.28, 13.95], [3.7, 6.75, 13.99], [0.01, 9.02, 14.66], [1.26, 6.75, 15.41], [3.71, 11.28, 15.36], [2.5, 9.02, 15.97], [3.72, 6.77, 16.82], [1.25, 11.26, 16.78], [0.01, 8.98, 17.6], [3.81, 11.53, 18.29], [1.39, 6.88, 18.3], [2.49, 9.35, 18.7], [4.27, 7.97, 31.23], [2.62, 9.97, 31.24], [0.96, 8.98, 31.52], [3.44, 6.72, 29.81], [1.78, 7.88, 29.8], [0.16, 10.07, 29.79], [2.62, 10.08, 28.25], [4.27, 7.86, 28.25], [0.96, 6.72, 28.24], [3.45, 8.97, 26.66], [0.15, 10.13, 26.64], [1.78, 7.82, 26.64], [4.27, 7.85, 25.1], [2.64, 10.14, 25.06], [0.96, 9.02, 25.08], [3.42, 6.72, 23.58], [1.76, 7.86, 23.54], [0.17, 10.11, 23.41], [2.65, 10.1, 21.88], [4.25, 7.87, 22.05], [0.87, 6.59, 21.97], [3.57, 8.76, 20.38], [0.09, 10.08, 20.2], [1.77, 7.84, 20.66], [4.27, 12.48, 31.23], [2.62, 0.95, 31.24], [0.96, 13.49, 31.52], [3.44, 11.23, 29.81], [1.78, 12.39, 29.8], [0.16, 1.04, 29.79], [2.62, 1.06, 28.25], [4.27, 12.38, 28.25], [0.96, 11.23, 28.24], [3.45, 13.49, 26.66], [0.15, 1.1, 26.64], [1.78, 12.33, 26.64], [4.26, 12.34, 25.06], [2.63, 1.08, 25.08], [0.97, 13.46, 25.05], [3.47, 11.25, 23.44], [1.8, 12.39, 23.4], [0.16, 1.05, 23.46], [2.65, 1.08, 21.94], [4.3, 12.39, 21.83], [1.0, 11.25, 21.73], [3.49, 0.06, 20.27], [0.26, 1.06, 20.37], [1.99, 12.32, 20.13], [4.27, 3.46, 31.23], [2.62, 5.46, 31.24], [0.96, 4.47, 31.52], [3.44, 2.2, 29.81], [1.78, 3.37, 29.8], [0.16, 5.55, 29.79], [2.62, 5.57, 28.25], [4.27, 3.35, 28.25], [0.96, 2.21, 28.24], [3.45, 4.46, 26.66], [0.15, 5.61, 26.64], [1.78, 3.31, 26.64], [4.25, 3.29, 25.11], [2.61, 5.61, 25.14], [0.96, 4.43, 25.11], [3.45, 2.2, 23.51], [1.77, 3.36, 23.49], [0.12, 5.55, 23.55], [2.61, 5.57, 22.06], [4.21, 3.36, 21.96], [0.96, 2.25, 21.9], [3.43, 4.58, 20.41], [0.17, 5.59, 20.22], [1.72, 3.52, 20.41]], "relaxed_positions_A": [[1.03, 0.1, 6.88], [3.94, 4.42, 6.88], [2.49, 2.26, 7.52], [3.68, 0.01, 8.29], [1.28, 4.5, 8.28], [0.0, 2.26, 8.76], [3.74, 4.49, 9.66], [1.22, 0.02, 9.66], [2.48, 2.26, 10.44], [3.75, 13.54, 11.08], [1.21, 4.51, 11.08], [4.96, 2.26, 11.75], [1.24, 0.0, 12.53], [3.72, 4.51, 12.53], [2.48, 2.26, 13.28], [1.27, 4.53, 13.99], [3.68, -0.0, 13.96], [4.95, 2.26, 14.62], [1.24, 0.03, 15.35], [3.72, 4.49, 15.45], [2.46, 2.3, 16.11], [3.64, 0.02, 16.72], [1.24, 4.55, 16.97], [0.25, 2.55, 18.29], [3.47, 4.52, 18.4], [1.04, 13.52, 18.1], [2.85, 1.63, 18.9], [1.03, 6.87, 6.88], [3.94, 11.19, 6.88], [2.49, 9.03, 7.52], [3.68, 6.78, 8.29], [1.28, 11.27, 8.28], [0.0, 9.02, 8.76], [3.74, 11.26, 9.66], [1.22, 6.79, 9.66], [2.48, 9.02, 10.44], [3.75, 6.77, 11.08], [1.21, 11.28, 11.08], [4.96, 9.02, 11.75], [1.24, 6.77, 12.53], [3.72, 11.28, 12.53], [2.48, 9.02, 13.28], [1.27, 11.29, 13.98], [3.7, 6.75, 14.01], [0.01, 9.02, 14.66], [1.29, 6.77, 15.41], [3.71, 11.27, 15.4], [2.51, 9.03, 15.98], [3.76, 6.77, 16.85], [1.26, 11.28, 16.85], [0.03, 8.99, 17.6], [3.83, 11.59, 18.4], [1.42, 6.89, 18.32], [2.52, 9.36, 18.71], [4.29, 7.97, 31.25], [2.64, 9.97, 31.25], [0.98, 8.98, 31.54], [3.46, 6.71, 29.83], [1.79, 7.88, 29.81], [0.17, 10.06, 29.81], [2.64, 10.08, 28.26], [4.28, 7.86, 28.26], [0.98, 6.72, 28.25], [3.46, 8.97, 26.67], [0.17, 10.12, 26.65], [1.8, 7.82, 26.65], [4.3, 7.82, 25.16], [2.65, 10.14, 25.1], [0.98, 9.01, 25.09], [3.45, 6.72, 23.6], [1.79, 7.86, 23.54], [0.19, 10.09, 23.43], [2.65, 10.09, 21.92], [4.29, 7.87, 22.08], [0.88, 6.56, 21.99], [3.6, 8.75, 20.38], [0.13, 10.09, 20.23], [1.78, 7.86, 20.7], [4.29, 12.48, 31.25], [2.64, 0.94, 31.25], [0.98, 13.49, 31.54], [3.46, 11.22, 29.83], [1.79, 12.39, 29.81], [0.17, 1.04, 29.81], [2.64, 1.06, 28.26], [4.28, 12.37, 28.26], [0.98, 11.23, 28.25], [3.46, 13.48, 26.67], [0.17, 1.1, 26.65], [1.8, 12.33, 26.65], [4.3, 12.32, 25.11], [2.64, 1.09, 25.13], [0.99, 13.46, 25.07], [3.48, 11.25, 23.47], [1.83, 12.4, 23.41], [0.16, 1.04, 23.47], [2.67, 1.05, 22.0], [4.31, 12.39, 21.85], [1.02, 11.25, 21.81], [3.48, 0.06, 20.29], [0.26, 1.04, 20.43], [1.93, 12.33, 20.18], [4.29, 3.46, 31.25], [2.64, 5.46, 31.25], [0.98, 4.46, 31.54], [3.46, 2.2, 29.83], [1.79, 3.37, 29.81], [0.17, 5.55, 29.81], [2.64, 5.57, 28.26], [4.28, 3.35, 28.26], [0.98, 2.2, 28.25], [3.46, 4.46, 26.67], [0.17, 5.61, 26.65], [1.8, 3.31, 26.65], [4.29, 3.28, 25.14], [2.62, 5.62, 25.17], [0.99, 4.43, 25.13], [3.47, 2.21, 23.54], [1.82, 3.37, 23.5], [0.14, 5.54, 23.59], [2.63, 5.55, 22.09], [4.27, 3.38, 22.0], [1.0, 2.25, 21.93], [3.47, 4.59, 20.42], [0.2, 5.6, 20.21], [1.77, 3.5, 20.43]], "largest_force_eV_per_A": 0.055}, "run_times": ["structure search with the learned potential PET-MAD and D3 (126 atoms): 244 s on 16 vCPUs (AMD EPYC).", "r²SCAN+rVV10 relaxation of a slab in our DFT code, 7 runs (54 to 126 atoms): 79 to 1,000 s each on 16 vCPUs (AMD EPYC, Intel Xeon).", "r²SCAN+rVV10 single point of a slab in our DFT code, 3 runs (126 atoms): 258 to 496 s each on 60 vCPUs (AMD EPYC, Intel Xeon).", "r²SCAN+rVV10 single point of a slab in our DFT code, 4 runs (54 to 72 atoms): 143 to 202 s each on 16 vCPUs (Intel Xeon)."]}